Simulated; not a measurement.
{"material": "amorphous Zn₆₀Ga₄₀ oxide", "nominal_atomic_percent": {"Ga": 18.18, "O": 54.55, "Zn": 27.27}, "how_its_cells_were_made": "The learned potential PET-MAD-S 1.6 cooled 6 melts of about 99 atoms (starting temperature 2700 to 3100 K) at 60 to 68 K/ps, with its pressure corrected to DFT's, to 45% of their starting temperature, and then to 300 K in a few ps. VASP, in r²SCAN+rVV10 without spin, then relaxed each glass's atoms and volume at 0 K. Springs kept the hot anions from pairing. So fast a quench leaves more disorder than a real glass has, and the composition may really crystallise or unmix.", "cell": "Number 2 of 6. One cell's values scatter about the glass's.", "atoms_in_the_cell": {"Ga": 18, "O": 54, "Zn": 27}, "structure": {"method": "A learned potential's quench, last relaxed in r²SCAN+rVV10 by our DFT code.", "cubic_cell_side_angstrom": 10.723, "positions_angstrom": {"Ga": [[5.92, 6.96, 1.61], [7.69, 2.53, 8.06], [1.22, 3.36, 7.16], [8.6, 3.35, 3.78], [5.81, 3.79, 2.33], [8.66, 8.4, 7.42], [6.34, 3.58, 5.38], [10.11, 0.45, 0.04], [8.02, 0.42, 5.6], [10.15, 3.49, 9.63], [8.49, 6.32, 4.99], [9.0, 0.21, 2.68], [2.46, 0.16, 10.44], [5.25, 0.45, 9.0], [5.95, 1.08, 3.63], [3.13, 7.81, 0.03], [3.16, 7.47, 7.53], [0.12, 6.18, 7.28]], "O": [[2.29, 5.78, 4.05], [5.03, 5.45, 2.17], [6.63, 1.69, 9.44], [1.16, 8.88, 4.01], [4.21, 4.03, 9.35], [9.15, 6.71, 6.7], [10.62, 7.83, 0.77], [2.22, 1.79, 0.6], [0.8, 10.37, 9.94], [3.34, 10.65, 5.82], [6.18, 3.11, 7.15], [4.58, 6.31, 7.81], [4.89, 4.8, 5.49], [3.45, 0.96, 8.98], [6.38, 10.46, 4.89], [8.56, 9.29, 5.82], [10.09, 4.45, 0.46], [8.61, 10.14, 0.23], [5.66, 9.81, 7.88], [5.67, 8.46, 2.58], [7.7, 6.83, 1.27], [2.93, 3.17, 6.49], [7.25, 0.74, 2.33], [10.1, 9.31, 8.06], [6.87, 4.94, 10.1], [1.56, 7.12, 6.71], [3.03, 9.49, 0.8], [2.62, 3.58, 2.72], [0.3, 4.63, 6.29], [7.58, 7.63, 8.71], [1.69, 1.28, 3.65], [8.44, 1.1, 7.22], [8.83, 3.98, 8.4], [4.98, 7.39, 10.68], [7.51, 2.09, 4.69], [9.58, 0.5, 4.46], [9.7, 1.72, 9.52], [7.65, 3.83, 2.27], [7.91, 4.57, 5.01], [5.62, 10.19, 10.56], [9.96, 6.47, 3.9], [0.74, 1.57, 6.84], [10.18, 1.2, 1.69], [10.46, 6.44, 9.06], [3.95, 8.0, 5.86], [5.19, 2.57, 1.14], [4.32, 0.39, 2.96], [1.17, 3.65, 8.98], [5.27, 2.86, 3.89], [6.92, 7.21, 4.9], [2.34, 6.3, 0.68], [8.95, 9.09, 2.94], [10.42, 3.3, 3.77], [2.49, 8.2, 9.08]], "Zn": [[2.24, 7.51, 4.88], [7.09, 0.65, 0.41], [0.36, 1.67, 4.91], [3.52, 1.96, 2.15], [5.81, 3.3, 10.21], [0.47, 6.04, 0.16], [4.79, 9.83, 1.6], [0.51, 5.03, 4.32], [8.28, 5.04, 0.87], [6.12, 8.6, 9.42], [0.91, 2.43, 2.29], [8.72, 8.37, 0.9], [3.3, 3.98, 4.58], [4.41, 4.21, 7.39], [2.75, 3.04, 9.98], [0.43, 8.44, 9.43], [7.11, 8.8, 3.85], [0.0, 7.84, 2.69], [2.62, 10.45, 4.07], [3.0, 5.41, 2.23], [4.95, 9.72, 6.09], [8.25, 5.81, 8.82], [10.19, 0.5, 7.94], [2.79, 1.18, 7.03], [5.18, 5.78, 9.57], [10.2, 9.32, 4.82], [5.33, 6.64, 5.75]]}}, "density": {"method": "The volume that VASP's r²SCAN+rVV10 gave after the learned potential's quench.", "known_error": "It was 4% from the measured density (root mean square) in 45 oxide glasses and dense films.", "g_per_cm3": 5.23}, "thermal_conductivity": {"method": "Calculated by the harmonic theory of Allen and Feldman, in r²SCAN+rVV10 without spin, by our plane-wave PAW DFT code. That relaxed the cell's atoms again at its volume, to 0.003 eV/Å, and found its force constants by perturbation theory, at 500 eV and Γ. They were interpolated to 4×4×4 wavevectors, with the long-ranged forces of the Born charges. A mode's diffusivity sums its couplings to the others by the heat flux, and we gave that sum's delta function a Gaussian's standard deviation of 0.96 meV, which is four spacings of the lower half of the modes. The modes have Bose–Einstein statistics, and the structure is frozen at every temperature. Anharmonicity, the long free paths of sound waves, any electrons' heat and a film's interfaces are left out.", "known_error": "It usually reads low, and it failed its check on films. For about 55 bulk oxide glasses at room temperature, it gave a median 0.8 of the measured value, and 0.65 to 1.1 for eight in ten. About a quarter of those were measured as diffusivities, which we multiplied by our own heat capacities. For 19 oxide and nitride films the median was 0.8 too, but that range was 0.5 to 1.6, and it predicted the changes between one laboratory's films no better than assuming none. In–Zn and In–Ga–Zn oxides read 0.45 to 0.75, and no oxide of Hf or Zr could be checked. Other temperatures are nearly unchecked, and the cold values can be much lower still, as Si₃N₄'s was at 100 K.", "at_300_k_w_per_m_k": 0.753, "along_x_y_and_z_at_300_k_w_per_m_k": [0.767, 0.782, 0.71], "by_temperature_w_per_m_k": {"100 K": 0.466, "150 K": 0.588, "200 K": 0.665, "250 K": 0.717, "300 K": 0.753, "400 K": 0.797, "500 K": 0.821, "600 K": 0.835}}, "dielectric_response": {"method": "Perturbation theory in r²SCAN+rVV10 by our DFT code, on a shifted 2×2×2 mesh, with the ions' part from the harmonic modes at Γ. One soft mode can dominate that part in a cell.", "known_error": "These weren't themselves checked against measurements. In 356 oxide cells both constants were a median 2% above those of a method in VASP, whose static constant erred by about 25% against measured oxides. That one was 1.6 to 1.8 times too high for five of nine films with much La or Zr, and only 0.4 to 0.6 of the four highest measured constants, those of Nb₂O₅, SrTa₂O₆, LaLuO₃ and a bismuth borate.", "electronic_dielectric_constant": 3.81, "static_dielectric_constant": 13.1, "mean_born_charges_e": {"Ga": 2.78, "O": -1.98, "Zn": 2.11}}, "run_times": ["r²SCAN+rVV10 relaxation, perturbation theory with a field and Allen–Feldman sums in our DFT code (99 atoms): 595 s on 16 vCPUs (AMD EPYC)."]}